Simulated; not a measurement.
{"formula": "AgGaS2", "space_group": "I-42d", "property": "the gap in a hybrid that is tuned to an exact condition in this crystal", "method": {"name": "an optimally tuned hybrid, starting from the crystal as relaxed in r²SCAN", "program": "Our DFT code; Quantum ESPRESSO 7.5 and the patched development version 8.0dev_s227 for the tuning; Wannier90 4.0.3", "run_in": "an optimally tuned hybrid with spin–orbit coupling", "in_general": "It is a PBE-based variant of Wing et al.'s hybrid (arXiv:2012.03278). Exact exchange has a share 1/ε∞ at long range. At short range it is tuned until removing an electron from a valence Wannier function costs its level's depth. Elements beyond Ni bring spin–orbit coupling. On 16 simple solids' measured cells, ours missed measured gaps by 0.13 eV on average, 0.4 at worst, allowing for omitted zero-point motion. Quantum ESPRESSO gives the energies, Wannier90 the function, pydefect the images' term and our DFT code the bands. Our own scripts find the share and the function's level and spread, and take spin–orbit coupling and off-mesh edges from a simpler hybrid.", "caveats": ["With r²SCAN's permittivity in place of a hybrid's, this version's gaps lay 0.1 eV under the published method's on average in 16 solids, and 0.3 eV under at most."]}, "notes": ["The crystal as relaxed in r²SCAN was calculated, with no atom moved, in a hybrid based on PBE whose share of exact exchange changes smoothly with the distance between electrons, from one value to another, and is half-way at 1.3 Å. That distance, set by a range parameter of 0.2 per bohr, is held fixed. Quantum ESPRESSO and Wannier90 tuned the share, and our DFT code gave the bands."], "values": {"band_gap_by_the_optimally_tuned_hybrid_in_eV": 2.62, "excess_of_the_least_direct_gap_over_the_band_gap_by_the_optimally_tuned_hybrid_in_eV": 0, "tuned_share_of_exact_exchange_at_short_range_in_%": 27.4, "spread_of_the_Wannier_function_that_it's_tuned_on_in_Å²": 2.12}, "structure": {"cell": {"a": 5.758, "c": 10.384}, "sites": [["Ag", "4a", 0, 0, 0], ["Ga", "4b", 0, 0, 0.5], ["S", "8d", 0.2894, 0.25, 0.125]], "relaxed_in": "r²SCAN", "starting_structure": "a measured one from the Crystallography Open Database"}, "notes_on_the_results": {"notes": ["At long range the share is 16.0%, the inverse of the electronic permittivity, which by perturbation theory in r²SCAN is 6.25, the mean of the principal values 6.04, 6.35 and 6.35.", "The share at short range was tuned on a Wannier function of the topmost isolated valence bands (11 per formula unit). Of the functions nearest to S, which make up 73% of the levels near the valence top, it had the highest mean level in a first trial. Its centre is at S, and its spread is 2.12 Å².", "In exact theory, taking an electron out of the highest filled level costs just that level's depth. A solid's bands are too spread out to show whether a hybrid obeys this, so it is asked of the function. In a cell of 40 atoms, with 0.35 eV added for the hole's periodic images, taking the electron out cost 0.03 eV more than the depth at a share of 26%, and 0.06 eV less than the depth at a share of 30%. A straight line through those gives the tuned share, 27.4%. An error of a tenth in the images' term would move that by 1.7 points.", "Band gap in the tuned hybrid, with spin–orbit coupling: 2.62 eV, direct, at Γ. Without the coupling the band gap is 2.63 eV."]}, "run_times": {"this_calculation": ["Our DFT code, r²SCAN DFPT permittivity and Born charges with their ground state (8 atoms, 5×5×5 k-mesh, 6×6×6 k-mesh for the field's response in a reduced basis): 4.8 min on 16 vCPUs (Intel Xeon).", "pydefect, image-charge correction: 2 s on 4 vCPUs (AMD EPYC).", "Our DFT code, PBE-based global hybrid single point with band energies (8 atoms, 75 k-points, bands at 3 k-points): 25 s on 16 vCPUs (AMD EPYC).", "Our DFT code, range-separated hybrid single point (8 atoms, 75 k-points): 58 s on 16 vCPUs (Intel Xeon).", "Our DFT code, r²SCAN+SOC single point with band energies (8 atoms, 32 k-points, with a search for the band edges over many further k-points): 1.9 min on 16 vCPUs (Intel Xeon).", "Our DFT code, PBE-based global hybrid+SOC single point with band energies (8 atoms, 75 k-points, bands at 1 k-point): 2.0 min on 16 vCPUs (Intel Xeon)."]}}